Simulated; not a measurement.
{"formula": "Y2Ni3Al5", "space_group": "Cmc2_1", "property": "optical response and colour of a metal", "method": {"name": "r²SCAN", "program": "dft", "known_error": "In our tests on 21 metals, its reflectance near 633 nm missed the measured one by 4 percentage points in the median, but by 19 to 28 in copper, TiN and AuAl₂, and in an earlier test by 38 in VN."}, "notes": ["The spectrum is that of independent particles, without local fields or spin–orbit coupling. The free electrons' damping isn't calculated, but taken as 0.1 eV. The transitions between bands are smeared by 0.1 eV, and their lifetimes, which would smooth peaks and dips, are left out.", "A reflectance is a flat surface's at normal incidence, and the colour is that of its mirror reflection in daylight. They and ε are means over polarisations. The film is free-standing and has that mean ε, and the sunlight is AM1.5G. The sphere is far smaller than the wavelength, and a value for a range is a mean over photon energy.", "The lowest plasmon is taken as the first energy at which ε₁ rises through zero with an ε₂ under 2, or under 5 if that zero is sharp. The strongest peak of energy loss can lie far higher. Over 8 eV ε₁ often grazes zero, so the plasmon can be many eV wide, and another zero could have counted. Its energy hasn't been tested against measurement."], "values": {"unscreened_plasma_energy_of_free_electrons_eV": 3.42, "least_unscreened_plasma_energy_over_polarisations_eV": 1.64, "polarisation_of_plasmon_and_onset": "along a", "lowest_plasmon_eV": 15.58, "interband_onset_eV": null, "reflectance_percent": {"450 nm": 54, "550 nm": 52, "633 nm": 52, "650 nm": 52}, "permittivity_at_633_nm": {"ε1": 0.34, "ε2": 19}, "interband_ε2": {"0.5 eV": 84, "0.75 eV": 50, "1 eV": 38, "1.25 eV": 26, "1.5 eV": 20, "2 eV": 19, "3 eV": 12, "5 eV": 7.5}, "colour_CIELAB": {"L*": 77, "a*": 1, "b*": -1, "C*": 1}, "sunlight_absorbed_by_an_opaque_piece_percent": 41, "daylight_through_a_10_nm_film_percent": 25, "width_of_hyperbolic_range_eV": 0.0, "absorption_of_a_small_sphere_in_water_um2_per_um3": {"400 to 700 nm": 16, "700 to 1350 nm": 6.0}, "mean_interband_ε2_from_800_to_2500_nm": 40}, "structure": {"cell": {"a": 4.126, "b": 24.466, "c": 6.518}, "sites": [["Y", "4a", 0, 0.022, 0], ["Y", "4a", 0, 0.3252, 0.0523], ["Ni", "4a", 0, 0.1096, 0.7492], ["Ni", "4a", 0, 0.2719, 0.5653], ["Ni", "4a", 0, 0.4504, 0.7867], ["Al", "4a", 0, 0.098, 0.3681], ["Al", "4a", 0, 0.2076, 0.8643], ["Al", "4a", 0, 0.2131, 0.2608], ["Al", "4a", 0, 0.3709, 0.5284], ["Al", "4a", 0, 0.4439, 0.17]], "relaxed_in": "r²SCAN", "starting_structure": "a calculated one from the Alexandria database"}, "ground_state": {"method": "r²SCAN", "program": "dft", "energy_above_hull_meV_per_atom": 101, "magnetic_order": "none"}, "notes_on_the_results": {"notes": ["The free electrons' plasma energy is 3.42 eV (4.9 along a, 1.6 along b and 2.9 along c). The plasmon is given for light polarised along a, where the crystal conducts best. That polarisation's ε₁ first rises through zero at 1.95 eV, but with an ε₂ of 13 that is too damped to count as a plasmon. The lowest zero that is sharp, or has little loss, is the plasmon at 15.58 eV.", "For light polarised along a, the ε₂ of the transitions between bands is already over 1 at 0.3 eV, the lowest energy that is looked at, so no onset is given. A clear window, in which it stays under 1 just above the plasmon, is looked for only where the plasmon lies under 5 eV.", "At 633 nm, by axis, ε is 0.07 + 13i along a, 3.2 + 23i along b and −2.3 + 21i along c. Depending on the polarisation, it reflects 46% along a, 54% along b and 57% along c, a contrast of 11 points.", "The absorption of a small sphere of it in water has no strong, clear peak between 0.5 and 5 eV, but rises to 72 μm² per μm³ by 5 eV. The sphere's plasmon needs ε₁ near −3.5 and a small ε₂.", "From 1.56 eV to 2.69 eV, ε₁ is negative for one polarisation and positive for another, and that is the widest of several such stretches. But to count as hyperbolic it has to be larger in size than ε₂ in both, and no such range is 0.05 eV wide. Within that stretch it comes nearest at 1.76 eV, where ε is −3.2 + 13i along a, 4.8 + 20i along b and −3.7 + 22i along c."]}, "run_times": {"this_property": ["r²SCAN single point with independent-particle optics (20 atoms, 288 k-points, 243 bands, k·p interpolation between the k-points): 80 s on 16 vCPUs (AMD EPYC)."]}}